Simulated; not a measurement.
{"formula": "Pd2Pt4Bi", "space_group": "C2/m", "property": "relaxed structure and formation energy", "method": {"name": "r²SCAN", "program": "dft", "known_error": "On alloys and other crystals with few anions or none in our tests, it missed measured formation enthalpies by 0.05 eV per atom and volumes by 1.5% on average. Its competing phases and elements may have used any of our builds. Put on one zero, their energies agreed within 0.13 meV per atom in nine of ten, but about one magnetic run in fifty ended in another state."}, "notes": ["A learned potential took the relaxation's first steps, and DFT finished it. No distortion of lower symmetry was looked for, except any that an order of spins or orbitals brings, so the crystal may be unstable against one.", "The values with spin–orbit coupling rest on a further run, with no atom moved. All the others leave it out. In our tests on four compounds of Pb, formation energies lay 0.12 eV per atom below measured enthalpies on average without the coupling, and 0.03 below with it.", "The hull is built from a list of measured and predicted phases of these elements, in the same method. Most of those were relaxed by a learned potential and then loosely by DFT, which in a few left the potential's cell as it was.", "In our tests the cohesive energies of 22 transition metals missed by 0.4 eV per atom on average, and a compound carries its elements' errors in proportion.", "Without spin–orbit coupling, which lowers free atoms of Tl, Pb, Bi and Po, the cohesive energy is too high.", "The states at the Fermi level are averaged over about 0.1 eV.", "A label such as Pt1 counts that element's sites, in the structure's order.", "The formation energy is relative to fcc Pd (ferromagnetic in r²SCAN, unlike the real metal; the moments lower that metal by about 10 meV per Pd atom), fcc Pt and rhombohedral Bi.", "Our list of phases has no other structure of this formula, so none was compared."], "values": {"formation_energy_eV_per_atom": -0.071, "energy_above_hull_meV_per_atom": 47, "cohesive_energy_eV_per_atom": 4.81, "band_gap_eV": 0.0, "states_at_fermi_level_per_eV_per_atom": 0.83, "unenhanced_sommerfeld_coefficient_mJ_per_K2_per_mol_of_atoms": 1.95, "density_g_per_cm3": 17.35, "volume_Å3_per_atom": 16.44, "magnetic_order": "none", "formation_energy_with_spin_orbit_eV_per_atom": -0.023, "band_gap_with_spin_orbit_eV": 0.0, "states_at_fermi_level_with_spin_orbit_per_eV_per_atom": 0.81, "dimensions_of_bonding": 3, "is_polar": false, "nearest_neighbours_Å": {"Pt–Pt": 2.7, "Pd–Bi": 2.79}, "neighbours": {"Pd": "3 Bi (2 at 2.79 and 1 at 2.81 Å), 7 Pt (3 at 2.83, 1 at 2.84 and 3 at 2.96 Å) and 2 Pd at 2.95 Å [cuboctahedron]", "Pt1": "8 Pt at 2.75 to 2.83 Å, 3 Pd (1 at 2.83 and 2 at 2.96 Å) and 1 Bi at 2.93 Å [cuboctahedron]", "Pt2": "6 Pt at 2.70 to 2.83 Å, 4 Pd (2 at 2.83, 1 at 2.84 and 1 at 2.96 Å) and 2 Bi at 3.01 Å [cuboctahedron]", "Bi": "6 Pd (4 at 2.79 and 2 at 2.81 Å) and 6 Pt (2 at 2.93 and 4 at 3.01 Å) [cuboctahedron]"}, "lowest_mixture_of_other_formulas": [{"formula": "Pt", "share_of_atoms": 0.543}, {"formula": "Pd5Bi2", "space_group": "C2/m", "share_of_atoms": 0.4, "formation_energy_eV_per_atom": -0.256, "structure_is_from": "the Materials Project"}, {"formula": "PtBi", "space_group": "P6_3/mmc", "share_of_atoms": 0.057, "formation_energy_eV_per_atom": -0.277, "structure_is_from": "the Materials Project"}], "energy_above_that_mixture_meV_per_atom": 47}, "structure": {"cell": {"a": 8.6, "b": 4.108, "c": 6.63, "beta": 100.71}, "sites": [["Pd", "4i", 0.2877, 0, 0.8572], ["Pt", "4i", 0.1444, 0, 0.4365], ["Pt", "4i", 0.4273, 0, 0.301], ["Bi", "2a", 0, 0, 0]], "relaxed_in": "r²SCAN", "before_relaxation": {"source": "a calculated one from the Alexandria database", "space_group": "C2/m", "cell": {"a": 8.741, "b": 4.105, "c": 6.689, "beta": 99.93}, "sites": [["Pd", "4i", 0.287, 0, 0.8548], ["Pt", "4i", 0.1443, 0, 0.436], ["Pt", "4i", 0.4271, 0, 0.3017], ["Bi", "2a", 0, 0, 0]]}}, "notes_on_the_results": {"notes": ["No lower state came from starting with parallel or opposed spins."]}, "run_times": {"relaxation_and_ground_state": ["The learned potential PET-MAD, first guess at the structure, which DFT may not use (7 atoms): 13 s on 4 vCPUs (AMD EPYC).", "r²SCAN single point, 14 runs (7 atoms): from 11 s (288 k-points, light settings) to 37 s (288 k-points, spin-polarised, light settings) on 4 vCPUs (AMD EPYC), summing to 5.5 min.", "r²SCAN single point, 3 runs: from 12 s (7 atoms, 784 k-points) to 14 s (14 atoms, 144 k-points, spin-polarised, light settings) on 16 vCPUs (AMD EPYC), summing to 39 s.", "r²SCAN relaxation, 2 runs (7 atoms): 16 s (360 k-points, 8 steps) and 16 s (784 k-points, 4 steps) on 16 vCPUs (AMD EPYC).", "r²SCAN single point with band energies (7 atoms, 400 k-points, bands at 533 k-points): 15 s on 16 vCPUs (AMD EPYC).", "r²SCAN single point with density of states (7 atoms, 192 k-points, 1,536-point k-mesh for the density of states): 9 s on 16 vCPUs (AMD EPYC).", "r²SCAN+SOC single point with density of states (7 atoms, 192 k-points, 1,536-point k-mesh for the density of states): 33 s on 16 vCPUs (AMD EPYC).", "Together these used 57 vCPU-minutes."]}}